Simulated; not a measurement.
{"property": "core-level binding energies and their shifts (XPS)", "surface": "α-cristobalite SiO₂(101) with 4.9 Si–CH₃ per nm²", "species": "NF3 (nitrogen trifluoride), after a reaction on the surface. It is split into CH3F2N (with CH3 from the slab, with no bond to the surface) and F (bonded to the surface's Si). Within the adsorbate 1 F–N bond opened. Within the slab 1 Si–C bond opened.", "structure_from": "r²SCAN+rVV10 in our DFT code relaxed it, after a search with a learned potential. That search was for the whole adsorbate and met this product on the way, so other products may lie lower, and the barrier to it wasn't calculated. In that functional it lies at -3.46 eV from the clean slab and the free adsorbate.", "series": ["Core levels of the products of the adsorption of fluorinating gases on α-cristobalite SiO₂(101) with 4.9 Si–CH₃ per nm², changing the gas", "Core levels of the products of the adsorption of the compounds MF3 on α-cristobalite SiO₂(101) with 4.9 Si–CH₃ per nm², changing the central atom M", "Core levels of the products of the adsorption of NF3 on α-cristobalite SiO₂(101), changing how the surface is ended"], "slab": "The slab was cut from the bulk crystal, with two sheets of tetrahedra. Its lowest layers are held at the bulk's places, and their cut bonds are capped with H. Its top was annealed with the learned potential PET-MAD-S 1.6, and r²SCAN+rVV10 then chose among several forms. Here its cell has 56 O, 32 Si, 32 H, 8 C, N and 3 F in all, on 1.63 nm², which makes 0.61 of the added species per nm².", "definition": "A binding energy is the energy that takes one electron out of that atom's core shell, with the other electrons relaxed and the nuclei held, as in the main line of an X-ray photoelectron spectrum (XPS). It counts from the clean face's vacuum level, with the substrate's own lines held where they are on the clean face, as spectra are aligned in practice. A measured spectrum counts from the sample's Fermi level, and so lies several eV lower, so it's the distances between the lines here, the substrate's included, that compare with one. A shift is this line less the other, so that a positive one is a higher binding energy. Its initial-state part is the change in the depth of the shell's Kohn–Sham level without a hole, and its final-state part is the rest, which is negative where the hole is better screened. Satellites, multiplets and vibrations are left out.", "method": "Plane-wave PAW DFT in VASP 6.6.1, in r²SCAN, HSE06 and PBEsol, all on that one structure, with a cutoff of 450 eV, real-space projectors, Gaussian smearing of 0.05 eV, the Γ point, and the Coulomb kernel cut off across the vacuum. The PAW files are O, Si_GW, H, C, N_GW and F. Each energy is the difference of two self-consistent total energies, with and without the hole (ΔSCF). The hole is spherical and has no spin, and the rest of the core is frozen. The runs have no spin. The electron leaves the slab. Our own classical correction turns the thin slab, with a hole in every cell, into a thick solid with one hole. It treats the hole as a charge in a layered dielectric (after Komsa and Pasquarello, Phys. Rev. Lett. 110, 095505, 2013), whose permittivity is the slab's own answer to a field in r²SCAN. With a hole the bands' fillings are held, with few or no empty bands, so VASP's warnings of too few bands and of their order are expected. The energy is minimised until a step gains under 3 meV, or for at most 16 steps (twice, if those still gain over 30), in PBEsol from the ground state's orbitals, and then in each other functional from the last one's. That aims at the state which grows out of the ground state, though where the hole pulls an empty level down, electrons can drift into it. Charges are Bader's, from critic2, and count the hole's own. They're only a rough guide to a shift, since a hole makes its atom's basin swell, and the border between two atoms of one element moves easily. So a species' gain of Bader electrons overstates what the hole draws from the slab, most of all where its atom is bonded to the surface. A bond here is a distance within about 0.4 Å of the sum of two covalent radii.", "scale": "The calculation gives only differences, so each functional is made to match one measured line of each element, which no shift depends on: F 1s at 694.31 eV in HF gas (as given by Beach, 1985); N 1s at 405.52 eV in NH3 gas (as given by Jana and Herbert, 2023); Si 2p3/2 at 107.1 eV in SiH4 gas (our estimate from the 107.3 eV that Ozaki et al., 2016 give for Si 2p, which we take for the doublet's centre); C 1s at 290.84 eV in CH4 gas (as given by Wang and Chong, 2025); O 1s at 539.9 eV in H2O gas (as given by Ozaki et al., 2016).", "known_errors": "Our lab check was on OH, water and small molecules on oxides, half of them on TiO₂. r²SCAN missed 14 measured shifts between two lines of one element in one sample by 0.30 eV on average, or 11% of their mean size (HSE06 by 0.31 eV and PBEsol by 0.29 eV), and by 1.1 at most, and had the right sign in 14 of the 14 of 0.2 eV or more. It missed 4 distances between lines of unlike elements by 0.34 eV on average, or 0.16% (HSE06 by 0.26 eV and PBEsol by 0.53 eV), and by 0.5 at most. That met our own marks. It had no case like this one, with such a species on this sort of substrate, so these values' errors may be larger. On the molecules by which we chose the PAW files, r²SCAN's shifts differed on average from those of all-electron PySCF, whose whole core relaxes, by 0.03 eV for F (3%; 8 molecules; 0.01 eV in the final-state part alone), 0.04 eV for N (1%; 8 molecules; 0.02 eV in the final-state part alone), 0.18 eV for Si (7%; 6 molecules; 0.11 eV in the final-state part alone), 0.05 eV for C (1%; 10 molecules; 0.03 eV in the final-state part alone) and 0.03 eV for O (2%; 8 molecules; 0.05 eV in the final-state part alone). In tests on a few insulators and semiconductors, a line moved by 0.03 eV on average and 0.16 at most with the holes twice as far apart, at the same coverage (21 holes, in PBEsol); by 0.03 eV on average and 0.10 at most with a thicker slab (9 holes, in PBEsol); by 0.01 eV on average and 0.08 at most with a finer k-mesh (15 holes, in PBEsol); by 0.03 eV on average and 0.13 at most with a cutoff of 600 eV and exact projectors (9 holes, in r²SCAN). Between our thin slabs of one compound, the distance of the substrate's own lines from each other varies by up to about 0.4 eV (0.7 in SrTiO₃). No shift of a surface species from a free molecule was checked against measurements, and such a one also has the error of the face's vacuum level. The lines are for this coverage, and include the field of the species in the other cells. In three PBEsol tests outside metals, a quarter of the coverage moved a line by 0.14 to 0.37 eV, or 14 to 27% of the species' change to the vacuum level. A line also depends on its structure: bonds 0.02 Å shorter moved one molecule's Hf 4f by 0.22 eV.", "substrate": {"about": "Its own lines are of a hole on one atom near the clean slab's middle, which is only 4 Å under its outermost atoms, moved by their initial-state shifts to the mean of that element's atoms there.", "binding_energy_eV": {"Si 2p3/2": {"r²SCAN": 107.46, "HSE06": 107.46, "PBEsol": 107.22}, "O 1s": {"r²SCAN": 536.82, "HSE06": 536.75, "PBEsol": 536.8}}, "electronic_permittivity_in_the_slab's_middle_in_r²SCAN": 2.2, "change_of_the_vacuum_level_from_the_clean_face's_in_r²SCAN_eV": 0.23}, "lines": [{"line": "F 1s", "atom": "F1", "which_is": "F, bonded to Si of the surface", "atoms_like_it_with_itself": 1, "bond_lengths_ang": {"surface Si": [1.59]}, "height_over_the_clean_face's_outermost_heavy_atom_ang": -0.9, "binding_energy_eV": {"r²SCAN": 691.6, "HSE06": 691.51, "PBEsol": 691.49}, "shifts": [{"from": "free NF3's F bonded to N", "eV": {"r²SCAN": -3.2, "HSE06": -3.34, "PBEsol": -3.28}, "initial-state_part_in_r²SCAN_eV": -2.56, "final-state_part_in_r²SCAN_eV": -0.64}], "in_r²SCAN": {"bader_charge_without_and_with_the_hole_e": [-0.85, -0.02], "species'_gain_of_bader_electrons_with_the_hole": 0.17, "correction_for_the_hole's_images_already_included_eV": 1.98}}, {"line": "N 1s", "atom": "N2", "which_is": "N in F2N, bonded to 2 F, and to C of the surface", "atoms_like_it_with_itself": 1, "bond_lengths_ang": {"F": [1.41, 1.43], "surface C": [1.46]}, "height_over_the_clean_face's_outermost_heavy_atom_ang": 0.7, "doubt": "Its energy was slow to settle, probably as electrons drifted into a level that the hole pulls down. So every functional's value may include some or all of that transfer, and a measured line may be split, or lie higher. ", "binding_energy_eV": {"r²SCAN": 409.25, "HSE06": 409.49, "PBEsol": 409.21}, "shifts": [{"from": "free NF3's N bonded to 3 F", "eV": {"r²SCAN": -4.95, "HSE06": -5.03, "PBEsol": -4.92}, "initial-state_part_in_r²SCAN_eV": -3.59, "final-state_part_in_r²SCAN_eV": -1.36}], "in_r²SCAN": {"bader_charge_without_and_with_the_hole_e": [0.18, 0.08], "species'_gain_of_bader_electrons_with_the_hole": 0.39, "correction_for_the_hole's_images_already_included_eV": 2.2}}, {"line": "F 1s", "atom": "F3", "which_is": "F in F2N, bonded to N", "atoms_like_it_with_itself": 2, "bond_lengths_ang": {"N": [1.41]}, "height_over_the_clean_face's_outermost_heavy_atom_ang": 1.5, "binding_energy_eV": {"r²SCAN": 691.97, "HSE06": 691.97, "PBEsol": 691.97}, "shifts": [{"from": "free NF3's F bonded to N", "eV": {"r²SCAN": -2.82, "HSE06": -2.88, "PBEsol": -2.8}, "initial-state_part_in_r²SCAN_eV": -1.71, "final-state_part_in_r²SCAN_eV": -1.11}], "in_r²SCAN": {"bader_charge_without_and_with_the_hole_e": [-0.36, 0.18], "species'_gain_of_bader_electrons_with_the_hole": 0.27, "correction_for_the_hole's_images_already_included_eV": 2.22}}, {"line": "Si 2p3/2", "atom": "Si4", "which_is": "surface Si bonded to 3 O, and to F of the species", "atoms_like_it_with_itself": 1, "bond_lengths_ang": {"O": [1.6, 1.6, 1.6], "species F": [1.59]}, "height_over_the_clean_face's_outermost_heavy_atom_ang": -2.3, "binding_energy_eV": {"r²SCAN": 108.12, "HSE06": 108.14, "PBEsol": 107.84}, "shifts": [{"from": "the substrate's own line", "eV": {"r²SCAN": 0.66, "HSE06": 0.68, "PBEsol": 0.63}, "initial-state_part_in_r²SCAN_eV": 0.4, "final-state_part_in_r²SCAN_eV": 0.26}], "in_r²SCAN": {"bader_charge_without_and_with_the_hole_e": [3.24, 3.54], "correction_for_the_hole's_images_already_included_eV": 1.92}}, {"line": "C 1s", "atom": "C5", "which_is": "surface C bonded to 3 H, and to N of the species", "atoms_like_it_with_itself": 1, "bond_lengths_ang": {"H": [1.09, 1.09, 1.09], "species N": [1.46]}, "height_over_the_clean_face's_outermost_heavy_atom_ang": 1.1, "binding_energy_eV": {"r²SCAN": 291.28, "HSE06": 291.31, "PBEsol": 291.19}, "in_r²SCAN": {"bader_charge_without_and_with_the_hole_e": [0.28, -0.81], "correction_for_the_hole's_images_already_included_eV": 2.21}}], "agreement_of_the_functionals": {"shifts_whose_sign_they_agree_on": 4, "shifts_whose_sign_they_disagree_on": 0, "their_mean_span": "0.09 eV, or 3% of the shifts' mean size"}, "clean_face's_top_atoms'_binding_energies_in_r²SCAN_eV": ["C bonded to 3 H and Si, 0.0 Å deep: 289.29", "Si bonded to 3 O and C, 1.7 Å deep: 107.06", "Si bonded to 4 O, 2.8 Å deep: 107.51", "C bonded to 3 H and Si, 0.5 Å deep: 289.20", "Si bonded to 3 O and C, 2.2 Å deep: 107.03"], "structure": {"about": "In Å, with z along the outward normal. The atoms with lines are numbered, and the rest of the species and the slab's nearest atoms follow.", "cell_ang": [[12.857, 0.0, 0.0], [-2.052, 12.692, 0.0], [0.0, 0.0, 21.0]], "atoms": ["F1 0.00 0.00 0.00", "N2 -1.66 -1.78 1.59", "F3 -0.46 -1.80 2.34", "Si4 -0.10 -0.62 -1.46", "C5 -2.32 -0.55 2.00", "F -2.41 -2.80 2.25", "H -1.71 0.26 1.61", "H -3.29 -0.56 1.50", "H -2.42 -0.50 3.08", "O 0.50 0.49 -2.46", "O -1.63 -0.97 -1.81", "O 0.78 -1.95 -1.49", "H -1.95 -5.07 1.57", "H -4.62 -3.17 1.17", "H 2.56 -0.07 0.96", "H -0.93 2.73 0.81", "Si 0.63 -3.52 -1.92", "Si 1.23 1.93 -2.41", "Si -3.10 -0.31 -1.89", "H 0.78 3.04 1.09", "O 2.42 1.95 -1.32", "O -4.08 -1.07 -0.86", "O -2.96 1.24 -1.46", "C -5.55 -2.70 0.85", "C -1.79 -5.89 0.86", "H -4.20 2.30 1.06", "H -5.78 -1.89 1.55", "O -0.02 -3.65 -3.39"]}, "run_times": ["the ground state of a slab in VASP, in PBEsol and then r²SCAN and then HSE06, with its answer to a field (132 atoms): 1,260 s on 16 vCPUs (AMD EPYC).", "a core hole of a slab in VASP, in PBEsol and then r²SCAN and then HSE06, 5 runs (132 atoms): 598 to 913 s each on 16 vCPUs (AMD EPYC, Intel Xeon)."]}